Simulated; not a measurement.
{"formula": "Ca8Al2Ge", "space_group": "Immm", "property": "Bader charges", "method": {"name": "r²SCAN, with Bader's analysis of the density", "program": "our DFT code", "known_error": "In our tests on over 100 crystals, our DFT code's and VASP's mean charges of an element differed by 0.01 e in the median, and by about 0.3 e at most, in perchlorates, where our DFT code's match a calculation with all the electrons."}, "notes": ["Sites are numbered by element in the order of the structure's list, and are given only where an element's atoms differ by 0.05 e or more.", "A Bader charge is not an oxidation state: in a salt it's usually smaller, and in an alloy it also counts how the atoms share the space.", "Our own script averages the atoms' charges, and gives any maximum of the density on a bond between two like atoms of a non-metal or metalloid to those atoms.", "Electrons between the atoms, as in an electride, count as an atom's unless the density has a maximum there."], "caution": "The crystal's structure or ground state is in some doubt; see the notes after the results.", "values": {"mean_charges_e": {"Ca": 1.16, "Al": -3.16, "Ge": -3.0}, "charges_of_unlike_sites_e": {"Ca1": 1.19, "Ca2": 1.09, "Ca3": 1.19}, "mean_basin_volumes_Å3": {"Ca": 18.7, "Al": 65.6, "Ge": 58.1}}, "structure": {"cell": {"a": 5.429, "b": 7.375, "c": 16.953}, "sites": [["Ca", "4g", 0, 0.2528, 0], ["Ca", "4i", 0, 0, 0.1971], ["Ca", "8l", 0, 0.2364, 0.3654], ["Al", "4j", 0.5, 0, 0.3185], ["Ge", "2b", 0, 0.5, 0.5]], "relaxed_in": "r²SCAN", "starting_structure": "a calculated one from the Alexandria database"}, "ground_state": {"method": "r²SCAN", "program": "our DFT code", "energy_above_hull_meV_per_atom": 85, "magnetic_order": "ferromagnetic", "kind_of_order_is_decided_in_this_method": false}, "notes_on_the_results": {"notes": ["The remaining notes are on the crystal's structure and ground state.", "The magnetic order is undecided, since a rougher run with opposed spins, which are slight within the atomic spheres, ended near or below parallel spins and wasn't followed up. DFT often gives a metal weak moments that the real one lacks, so this one's may not be real."]}, "run_times": {"this_property": ["Our DFT code, r²SCAN single point with Bader charges (11 atoms, 243 k-points, spin-polarised): 39 s on 16 vCPUs (Intel Xeon)."]}}